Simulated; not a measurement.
{"formula": "Al4VO7", "space_group": "Cmcm", "property": "effective masses", "method": {"name": "r²SCAN+U without spin–orbit coupling or phonons, as the bare bands' conductivity masses, averaged over each edge's carriers at 300 K", "program": "The DFT code and BoltzTraP2 26.3.1"}, "notes": ["A carrier's mass is the harmonic mean over directions.", "The distance to the next band is the least at one k-point, among the states within 0.1 eV of the edge.", "The moments are held in their order, which a real crystal may have lost at 300 K. Another order, even of nearly the same energy, can halve or double a heavy mass.", "Values are capped at 50 mₑ. A heavier mass is only rough, and the interpolation's noise can make it far too light.", "These masses can depend strongly on the U, and with the same U two codes differed by a quarter in one of our tests. Real carriers in such a crystal may hop as small polarons, which are left out.", "Coordinates of k are in the reciprocal axes of the conventional cell.", "The remaining notes are on the crystal's structure and ground state.", "In our tests on oxides, the gap in r²SCAN with a U missed measured ones by 0.5 eV on average, and was about as often too wide as too narrow.", "r²SCAN+U can choose the wrong magnetic order, or give one to a crystal that really has none."], "caution": "Some of these results are doubtful; see the notes after them.", "structure": {"cell": {"a": 12.802, "b": 7.168, "c": 5.991}, "sites": [["Al", "8e", 0.1948, 0, 0], ["Al", "8g", 0.1126, 0.3424, 0.25], ["V", "4c", 0, 0.771, 0.25], ["O", "4c", 0, 0.4787, 0.25], ["O", "8g", 0.2294, 0.4812, 0.25], ["O", "16h", 0.1168, 0.199, 0.0134]], "relaxed_in": "r²SCAN+U (U = 1 eV on V)", "starting_structure": "a calculated one from the Alexandria database"}, "values": {"electron_mass_mₑ": 0.48, "electron_masses_by_direction_mₑ": {"along b": 0.43, "along a": 0.49, "along c": 0.52}, "electron_density_of_states_mass_mₑ": 0.47, "effective_density_of_conduction_states_at_300_K_per_cm3": 8.1e+18, "conduction_bottom_at": "Γ", "distance_to_the_next_conduction_band_of_its_spin_eV": 1.17, "hole_mass_mₑ": 10, "hole_masses_by_direction_mₑ": {"along c": 3.4, "along a": "over 50", "along b": "over 50"}, "hole_density_of_states_mass_mₑ": 15, "effective_density_of_valence_states_at_300_K_per_cm3": 1.5e+21, "valence_top_at": "zone-boundary point k = (0, 0, 0.5)", "distance_to_the_next_valence_band_of_its_spin_eV": 0.05}, "ground_state": {"method": "r²SCAN+U", "program": "dft", "energy_above_hull_meV_per_atom": 103, "magnetic_order": "antiferromagnetic"}, "notes_on_the_results": {"notes": ["Holes, whose edge lies at the zone-boundary point k = (0, 0, 0.5): 3.37 mₑ along c, 680 along a and 1900 along b, with a harmonic mean of 10.0. Their density-of-states mass, with all bands and valleys, is 15.4 mₑ. At the edge's own wavevector, the next band of its spin lies 0.17 eV lower. Among the states within 0.1 eV of the edge, that vertical distance falls to about 0.05 eV.", "The remaining notes are on the crystal's structure and ground state.", "The lowest calculated mixture of competing phases rests on the fitted energy of V, with which that metal's compounds are usually off by 0.1 eV for each of its atoms, and seldom by over 0.3. Alloys and other metal-rich compounds of V are left out in r²SCAN+U, and one of them might lower the mixture."], "on_the_method": {"known_error": "We have no test on magnets or on bands as narrow as its holes', whose masses depend strongly on the functional and the U, and whose real carriers often hop as small polarons."}}, "run_times": {"this_property": ["r²SCAN+U single point with band energies, 6 runs (24 atoms, 160 k-points, spin-polarised): from 15 s (bands at 4 k-points) to 78 s (bands at 320 k-points) on 16 vCPUs (AMD EPYC), summing to 4.3 min.", "BoltzTraP2, band interpolation and Boltzmann transport (24 atoms, 8 bands, 242 irreducible k-points): 10 s on 4 vCPUs (Intel Xeon).", "Together these used 70 vCPU-minutes."]}}